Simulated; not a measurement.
{"series": "Permittivity and gap: perovskite PrMO₃, stress-free", "what_changes": "M", "about": "These values are gathered from the members' own records, and the series may have further members that aren't given here. A pair of members is compared in the methods that have both. The methods disagree on it if two put it in opposite orders, each by more than any stated margin, and it's otherwise too close to tell if one is within that margin. Signs are counted likewise. A percentage is null where the mean size is within the margin. Agreement between methods doesn't show that they're right.", "quantities": [{"quantity": "1000 over the mean static permittivity", "methods_and_checks": ["DFT in VASP at 0 K, in small ordered cells, from structures that the learned potential PET-MAD proposed. Each functional has its own relaxations. A ferroelectric cell's permittivity is that of one frozen domain. So a dopant or strain that makes it more polar can lower it here, and yet raise it at room temperature, by bringing the Curie point nearer. No such permittivity has a check against measurements. Of the checks against measurements that bear on such cells, r²SCAN+rVV10 passed 2 and missed none, as the members' records say."], "members": [{"member": "Al", "r²SCAN+rVV10": 43.1, "PBEsol": 41.3, "LDA": 44.1}, {"member": "Sc", "r²SCAN+rVV10": 41.5, "PBEsol": 39.5, "LDA": 41.9}], "agreement": {"margin": 0.5, "all methods": {"on_each_member's_sign": {"agree": 2, "disagree": 0}, "on_each_pair's_order": {"agree": 1, "disagree": 0}}, "PBEsol against r²SCAN+rVV10": {"on_each_member's_sign": {"agree": 2, "disagree": 0}, "on_each_pair's_order": {"agree": 1, "disagree": 0}, "mean_difference": -1.9, "mean_absolute_difference_as_percent_of_the_mean_size": 4.5, "mean_absolute_difference_in_changes_between_members_as_percent_of_their_mean_size": 12.5}, "LDA against r²SCAN+rVV10": {"on_each_member's_sign": {"agree": 2, "disagree": 0}, "on_each_pair's_order": {"agree": 1, "disagree": 0}, "mean_difference": 0.7, "mean_absolute_difference_as_percent_of_the_mean_size": 1.7, "mean_absolute_difference_in_changes_between_members_as_percent_of_their_mean_size": 37.5}}}, {"quantity": "the permittivity between fields of ±1 MV/cm along the most polarisable axis", "methods_and_checks": ["DFT in VASP at 0 K, in small ordered cells, from structures that the learned potential PET-MAD proposed. Each functional has its own relaxations. For such cells it has no check against measurements."], "members": [{"member": "Al", "r²SCAN+rVV10": 23.2, "PBEsol": 24.4, "LDA": 22.7}, {"member": "Sc", "r²SCAN+rVV10": 24.3, "PBEsol": 25.4, "LDA": 24.0}], "agreement": {"margin": 0.7, "all methods": {"on_each_member's_sign": {"agree": 2, "disagree": 0}, "on_each_pair's_order": {"agree": 1, "disagree": 0}}, "PBEsol against r²SCAN+rVV10": {"on_each_member's_sign": {"agree": 2, "disagree": 0}, "on_each_pair's_order": {"agree": 1, "disagree": 0}, "mean_difference": 1.15, "mean_absolute_difference_as_percent_of_the_mean_size": 4.8, "mean_absolute_difference_in_changes_between_members_as_percent_of_their_mean_size": 9.1}, "LDA against r²SCAN+rVV10": {"on_each_member's_sign": {"agree": 2, "disagree": 0}, "on_each_pair's_order": {"agree": 1, "disagree": 0}, "mean_difference": -0.4, "mean_absolute_difference_as_percent_of_the_mean_size": 1.7, "mean_absolute_difference_in_changes_between_members_as_percent_of_their_mean_size": 18.2}}}, {"quantity": "the gap, in eV", "methods_and_checks": ["DFT in VASP at 0 K, in small ordered cells, from structures that the learned potential PET-MAD proposed. Each functional has its own relaxations, but for the hybrids and any G₀W₀, which are on the r²SCAN+rVV10 structures. Of the checks against measurements that bear on such cells, HSE06 passed 1 and missed none, as the members' records say."], "members": [{"member": "Al", "r²SCAN+rVV10": 4.43, "PBEsol": 4.07, "LDA": 4.03, "HSE06": 5.31, "dielectric-dependent hybrid": 5.75}, {"member": "Sc", "r²SCAN+rVV10": 4.88, "PBEsol": 4.33, "LDA": 4.3, "HSE06": 6.09, "dielectric-dependent hybrid": 6.34}], "agreement": {"margin": 0.02, "all methods": {"on_each_member's_sign": {"agree": 2, "disagree": 0}, "on_each_pair's_order": {"agree": 1, "disagree": 0}}, "PBEsol against r²SCAN+rVV10": {"on_each_member's_sign": {"agree": 2, "disagree": 0}, "on_each_pair's_order": {"agree": 1, "disagree": 0}, "mean_difference": -0.455, "mean_absolute_difference_as_percent_of_the_mean_size": 9.8, "mean_absolute_difference_in_changes_between_members_as_percent_of_their_mean_size": 42.2}, "LDA against r²SCAN+rVV10": {"on_each_member's_sign": {"agree": 2, "disagree": 0}, "on_each_pair's_order": {"agree": 1, "disagree": 0}, "mean_difference": -0.49, "mean_absolute_difference_as_percent_of_the_mean_size": 10.5, "mean_absolute_difference_in_changes_between_members_as_percent_of_their_mean_size": 40.0}, "HSE06 against r²SCAN+rVV10": {"on_each_member's_sign": {"agree": 2, "disagree": 0}, "on_each_pair's_order": {"agree": 1, "disagree": 0}, "mean_difference": 1.04, "mean_absolute_difference_as_percent_of_the_mean_size": 22.4, "mean_absolute_difference_in_changes_between_members_as_percent_of_their_mean_size": 73.3}, "dielectric-dependent hybrid against r²SCAN+rVV10": {"on_each_member's_sign": {"agree": 2, "disagree": 0}, "on_each_pair's_order": {"agree": 1, "disagree": 0}, "mean_difference": 1.39, "mean_absolute_difference_as_percent_of_the_mean_size": 29.9, "mean_absolute_difference_in_changes_between_members_as_percent_of_their_mean_size": 31.1}}}]}